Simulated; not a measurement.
{"formula": "NbMnGaC", "space_group": "P-3m1", "property": "Bader charges", "method": {"name": "r²SCAN, with Bader's analysis of the density", "program": "our DFT code", "known_error": "In our tests on over 100 crystals, our DFT code's and VASP's mean charges of an element differed by 0.01 e in the median, and by about 0.3 e at most, in perchlorates, where our DFT code's match a calculation with all the electrons."}, "notes": ["Sites are numbered by element in the order of the structure's list, and are given only where an element's atoms differ by 0.05 e or more.", "A Bader charge is not an oxidation state: in a salt it's usually smaller, and in an alloy it also counts how the atoms share the space.", "Our own script averages the atoms' charges, and gives any maximum of the density on a bond between two like atoms of a non-metal or metalloid to those atoms.", "Electrons between the atoms, as in an electride, count as an atom's unless the density has a maximum there.", "The remaining notes are on the crystal's structure and ground state.", "r²SCAN can give a metal moments that are too large, or that the real one lacks, and can choose the wrong order."], "structure": {"cell": {"a": 3.04, "c": 13.009}, "sites": [["Nb", "2d", "1/3", "2/3", 0.0974], ["Mn", "2d", "1/3", "2/3", 0.4235], ["Ga", "2d", "1/3", "2/3", 0.7327], ["C", "1a", 0, 0, 0], ["C", "1b", 0, 0, 0.5]], "relaxed_in": "r²SCAN", "starting_structure": "a calculated one from the Open Quantum Materials Database"}, "values": {"mean_charges_e": {"Nb": 1.22, "Mn": 0.85, "Ga": -0.47, "C": -1.6}, "charges_of_unlike_sites_e": {"C1": -1.81, "C2": -1.4}, "mean_basin_volumes_Å3": {"Nb": 13.4, "Mn": 10.2, "Ga": 18.0, "C": 10.4}}, "ground_state": {"method": "r²SCAN", "program": "our DFT code", "energy_above_hull_meV_per_atom": 85, "magnetic_order": "ferromagnetic"}, "run_times": {"this_property": ["Our DFT code, r²SCAN single point with Bader charges (8 atoms, 972 k-points, spin-polarised): 22 s on 16 vCPUs (AMD EPYC)."]}}